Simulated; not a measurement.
{"formula": "TlInS2", "space_group": "R-3m", "property": "Seebeck coefficient against doping and temperature", "of": {"carriers": "electrons"}, "method": {"name": "Boltzmann equation at a constant relaxation time, on r²SCAN's bands with spin–orbit coupling", "program": "The DFT code and BoltzTraP2 26.3.1", "known_error": "In our tests on 18 doped crystals with gaps under 1 eV in r²SCAN, it missed 76 measured coefficients by 24 μV/K in the median, and nine in ten by under 100."}, "notes": ["BoltzTraP2 interpolated the bands from 373 k-points that symmetry leaves distinct, and misses further points near the edges by about 1 meV.", "Each mass is that of one parabolic band with as many electrons and the same conductivity or Seebeck coefficient. Those are of the electrons alone, and count the undoped crystal's own among them.", "The values without an axis are for grains of all orientations side by side.", "While one sign of carrier conducts, the coefficient depends on how the relaxation time changes with energy, and not on its length. The second set of values has scattering in proportion to the density of states, which in doped crystals missed measurements by more, nearly always falling short, and sometimes had the wrong sign.", "The highest power factor is sought among the dopings of 10¹⁷ to 10²¹ per cm³ that give the coefficient the carriers' own sign, and leave the Fermi level within 0.5 eV of the gap.", "Doping only moves the Fermi level in the static crystal's bands, which is crude at 10²¹ per cm³. Phonon drag and polarons are left out, and whether the crystal can be so doped or so heated isn't calculated.", "The remaining notes are on the crystal's structure and ground state.", "The measured crystal that matches it was made under high pressure, and may be only metastable at normal pressure."], "caution": "Some of these results are doubtful; see the notes after them.", "structure": {"cell": {"a": 3.871, "c": 22.428}, "sites": [["Tl", "3a", 0, 0, 0], ["In", "3b", 0, 0, 0.5], ["S", "6c", 0, 0, 0.2307]], "relaxed_in": "r²SCAN", "starting_structure": "a measured one from the Crystallography Open Database"}, "values": {"net_doping_per_cm3": [1e+18, 1e+19, 1e+20, 1e+21], "seebeck_coefficient_microvolt_per_K": {"300 K": [-466, -276, -124, -32], "600 K": [-581, -385, -201, -63], "900 K": [-529, -443, -252, -93]}, "seebeck_coefficient_with_scattering_by_density_of_states_microvolt_per_K": {"300 K": [-378, -190, -67, -5], "600 K": [-494, -300, -131, -13], "900 K": [-428, -362, -179, -29]}, "seebeck_coefficient_by_axis_microvolt_per_K": {"a": {"300 K": [-464, -274, -123, -36], "600 K": [-581, -385, -202, -73], "900 K": [-592, -449, -259, -108]}, "c": {"300 K": [-468, -278, -125, -27], "600 K": [-581, -384, -200, -51], "900 K": [-462, -435, -245, -74]}}, "conductivity_over_relaxation_time_1e18_per_ohm_m_s": {"300 K": [0.098, 0.97, 9.1, 68], "600 K": [0.088, 0.88, 8.4, 64], "900 K": [0.094, 0.78, 7.5, 57]}, "conductivity_over_relaxation_time_by_axis_1e18_per_ohm_m_s": {"a": {"300 K": [0.08, 0.79, 7.3, 56], "600 K": [0.071, 0.71, 6.8, 53], "900 K": [0.073, 0.64, 6.1, 49]}, "c": {"300 K": [0.14, 1.3, 13, 93], "600 K": [0.12, 1.2, 12, 84], "900 K": [0.14, 1.1, 10, 72]}}, "undoped_seebeck_coefficient_microvolt_per_K": {"600 K": -160, "900 K": -121}, "undoped_seebeck_coefficient_with_scattering_by_density_of_states_microvolt_per_K": {"600 K": -79, "900 K": 0}, "undoped_seebeck_coefficient_by_axis_microvolt_per_K": {"a": {"600 K": -590, "900 K": -387}, "c": {"600 K": 108, "900 K": 61}}, "undoped_conductivity_over_relaxation_time_1e18_per_ohm_m_s": {"600 K": 0.0015, "900 K": 0.049}, "undoped_conductivity_over_relaxation_time_by_axis_1e18_per_ohm_m_s": {"a": {"600 K": 0.00087, "900 K": 0.03}, "c": {"600 K": 0.0028, "900 K": 0.088}}, "undoped_carriers_of_each_sign_per_cm3": {"600 K": 9800000000000000.0, "900 K": 3.6e+17}, "fermi_level_above_the_conduction_band_bottom_eV": {"300 K": [-0.07, 0.0, 0.09, 0.32], "600 K": [-0.21, -0.08, 0.05, 0.3], "900 K": [-0.36, -0.19, 0.0, 0.27]}, "conductivity_mass_in_electron_masses": {"300 K": [0.29, 0.29, 0.31, 0.41], "600 K": [0.32, 0.32, 0.33, 0.44], "900 K": [0.36, 0.36, 0.37, 0.49]}, "seebeck_mass_in_electron_masses": {"300 K": [0.81, 0.84, 1.0, 1.1], "600 K": [0.99, 0.99, 1.0, 1.1], "900 K": [1.1, 1.1, 1.1, 1.1]}, "highest_power_factor_over_relaxation_time_1e10_W_per_m_K2_s": {"300 K": 14, "600 K": 38, "900 K": 61}, "doping_at_that_power_factor_per_cm3": {"300 K": 1e+20, "600 K": 2e+20, "900 K": 4e+20}, "seebeck_coefficient_at_that_power_factor_microvolt_per_K": {"300 K": -114, "600 K": -140, "900 K": -155}, "gap_of_these_bands_eV": 0.9}, "ground_state": {"method": "r²SCAN", "program": "dft", "energy_above_hull_meV_per_atom": 0, "magnetic_order": "none"}, "notes_on_the_results": {"notes": ["The undoped crystal's own electrons and holes change the coefficient by 10 μV/K or more up to 10¹⁸ per cm³ at 900 K, and the second set's often at heavier doping and lower temperature too. Those values hang on the gap, and on giving electrons and holes the same relaxation time. r²SCAN usually makes a gap too narrow. HSE06 gives these bands a gap of 1.21 eV.", "The bands have a gap of 0.90 eV, against a gap of 0.97 eV without spin–orbit coupling.", "Within 0.3 eV of their bottom, the conduction bands have minima at the zone-boundary point k = (0.5, 0, 0.5) (3 valleys) and at the zone-boundary point k = (0, 0.5, 1) (3 valleys, 0.06 eV higher). Here k is in the reciprocal axes of the conventional cell. Valleys with a barrier of under 15 meV between them count as one.", "The undoped values hang on the gap, and the coefficient above all on the assumption that electrons and holes have the same relaxation time. At 600 K they hold only for a perfect crystal, since a real one's defects can outnumber so few carriers. At 300 K the gap is too wide for the sums to give them.", "The remaining notes are on the crystal's structure and ground state.", "Without spin–orbit coupling, a narrow gap in r²SCAN of a compound of Sb, Te, Hg or Tl can be too wide as well as too narrow."]}, "run_times": {"this_property": ["r²SCAN+SOC single point with band energies (4 atoms, 242 k-points, bands at 50 k-points): 11 s on 4 vCPUs (AMD EPYC).", "r²SCAN+SOC single point with band energies, 3 runs (4 atoms, 242 k-points): from 6 s (bands at 65 k-points) to 8 s (bands at 157 k-points) on 16 vCPUs (AMD EPYC), summing to 22 s.", "BoltzTraP2, band interpolation and Boltzmann transport (4 atoms, 5 bands, 373 irreducible k-points): 16 s on 4 vCPUs (Intel Xeon).", "BoltzTraP2, band interpolation and search for valleys (4 atoms, 5 bands, 373 irreducible k-points): 14 s on 4 vCPUs (Intel Xeon).", "Together these used 8.6 vCPU-minutes."]}}